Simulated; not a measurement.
{"formula": "B2O3", "space_group": "Cmc2_1", "property": "Seebeck coefficient against doping and temperature", "of": {"carriers": "electrons"}, "method": {"name": "Boltzmann equation at a constant relaxation time, on r²SCAN's bands with spin–orbit coupling", "program": "The DFT code and BoltzTraP2 26.3.1", "known_error": "In our only tests with gaps over 1 eV in r²SCAN, on three oxides and TiCoSb, whose gaps reach 2.2 eV, it fell short of all 14 measured coefficients, typically by a third."}, "notes": ["BoltzTraP2 interpolated the bands from 354 k-points that symmetry leaves distinct, and misses further points near the edges by about 1 meV.", "Each mass is that of one parabolic band with as many electrons and the same conductivity or Seebeck coefficient.", "The values without an axis are for grains of all orientations side by side.", "While one sign of carrier conducts, the coefficient depends on how the relaxation time changes with energy, and not on its length. The second set of values has scattering in proportion to the density of states, which in doped crystals missed measurements by more, nearly always falling short, and sometimes had the wrong sign.", "Doping only moves the Fermi level in the static crystal's bands, which is crude at 10²¹ per cm³. Phonon drag and polarons are left out, and whether the crystal can be so doped or so heated isn't calculated.", "The remaining notes are on the crystal's structure and ground state.", "The measured crystal that matches it was made under high pressure, and may be only metastable at normal pressure.", "A real form can lie above another if it is made at high pressure or temperature. DFT can also misrank two forms, as r²SCAN puts rutile above anatase, and hcp Co above bcc.", "The gap in r²SCAN is typically 20 to 30% too narrow, by our tests."], "caution": "The crystal's structure or ground state is in some doubt; see the notes after the results.", "values": {"net_doping_per_cm3": [1e+18, 1e+19, 1e+20, 1e+21], "seebeck_coefficient_microvolt_per_K": {"300 K": [-434, -241, -85, -60], "600 K": [-533, -337, -163, -109], "900 K": [-623, -427, -248, -154]}, "seebeck_coefficient_with_scattering_by_density_of_states_microvolt_per_K": {"300 K": [-384, -195, -55, 31], "600 K": [-473, -277, -101, 31], "900 K": [-528, -331, -143, 3]}, "seebeck_coefficient_by_axis_microvolt_per_K": {"a": {"300 K": [-433, -240, -84, -70], "600 K": [-534, -338, -166, -119], "900 K": [-629, -433, -256, -155]}, "b": {"300 K": [-434, -240, -84, -55], "600 K": [-530, -334, -159, -102], "900 K": [-615, -419, -240, -145]}, "c": {"300 K": [-435, -242, -86, -57], "600 K": [-534, -338, -164, -108], "900 K": [-626, -429, -251, -161]}}, "conductivity_over_relaxation_time_1e18_per_ohm_m_s": {"300 K": [0.045, 0.45, 4.3, 33], "600 K": [0.043, 0.43, 4.1, 31], "900 K": [0.039, 0.38, 3.7, 28]}, "conductivity_over_relaxation_time_by_axis_1e18_per_ohm_m_s": {"a": {"300 K": [0.031, 0.3, 2.9, 25], "600 K": [0.029, 0.29, 2.8, 23], "900 K": [0.026, 0.26, 2.5, 21]}, "b": {"300 K": [0.047, 0.47, 4.4, 31], "600 K": [0.044, 0.44, 4.2, 29], "900 K": [0.039, 0.38, 3.6, 26]}, "c": {"300 K": [0.058, 0.58, 5.6, 43], "600 K": [0.056, 0.56, 5.4, 40], "900 K": [0.051, 0.5, 4.8, 38]}}, "fermi_level_above_the_conduction_band_bottom_eV": {"300 K": [-0.06, 0.0, 0.12, 0.38], "600 K": [-0.19, -0.06, 0.09, 0.35], "900 K": [-0.34, -0.16, 0.04, 0.3]}, "conductivity_mass_in_electron_masses": {"300 K": [0.62, 0.63, 0.65, 0.86], "600 K": [0.65, 0.66, 0.68, 0.91], "900 K": [0.73, 0.73, 0.77, 1.0]}, "seebeck_mass_in_electron_masses": {"300 K": [0.63, 0.63, 0.64, 2.0], "600 K": [0.68, 0.68, 0.74, 2.0], "900 K": [0.91, 0.92, 1.0, 2.1]}, "highest_power_factor_over_relaxation_time_1e10_W_per_m_K2_s": {"300 K": 12, "600 K": 37, "900 K": 67}, "doping_at_that_power_factor_per_cm3": {"300 K": 1e+21, "600 K": 1e+21, "900 K": 1e+21}, "seebeck_coefficient_at_that_power_factor_microvolt_per_K": {"300 K": -60, "600 K": -109, "900 K": -154}, "with_a_coefficient_of_at_least_100_microvolt_per_K": {"highest_power_factor_over_relaxation_time_1e10_W_per_m_K2_s": {"300 K": 3.4}, "doping_at_that_power_factor_per_cm3": {"300 K": 4e+19}, "seebeck_coefficient_at_that_power_factor_microvolt_per_K": {"300 K": -131}}, "gap_of_these_bands_eV": 9.36}, "structure": {"cell": {"a": 7.809, "b": 4.617, "c": 4.132}, "sites": [["B", "8b", 0.1651, 0.1591, 0], ["O", "4a", 0, 0.2453, 0.9325], ["O", "8b", 0.2091, 0.1304, 0.3505]], "relaxed_in": "r²SCAN", "starting_structure": "a measured one from the Crystallography Open Database"}, "ground_state": {"method": "r²SCAN", "program": "dft", "energy_above_hull_meV_per_atom": 11, "magnetic_order": "none"}, "notes_on_the_results": {"notes": ["The bands have a gap of 9.36 eV, against a gap of 9.36 eV without spin–orbit coupling.", "Within 0.3 eV of their bottom, the conduction bands have minima at Γ (one valley).", "The highest power factor is sought among the dopings of 10¹⁷ to 10²¹ per cm³ that give the coefficient the carriers' own sign, and leave the Fermi level within 0.5 eV of the gap. At 300, 600 and 900 K it is still rising at one of those limits. At 300 K its coefficient is under 100 μV/K in size, so the carriers' own conduction of heat would leave a poor thermoelectric.", "The remaining notes are on the crystal's structure and ground state.", "The crystal lies 11 meV per atom above another structure of this formula, a measured one (COD 1510796) in space group P3_121."]}, "run_times": {"this_property": ["r²SCAN+SOC single point with band energies, 3 runs (10 atoms, 120 k-points): from 9 s (bands at 92 k-points) to 15 s (bands at 223 k-points) on 16 vCPUs (AMD EPYC), summing to 33 s.", "BoltzTraP2, band interpolation and Boltzmann transport (10 atoms, 16 bands, 354 irreducible k-points): 11 s on 4 vCPUs (AMD EPYC).", "BoltzTraP2, band interpolation and search for valleys (10 atoms, 16 bands, 354 irreducible k-points): 6 s on 4 vCPUs (AMD EPYC).", "Together these used 9.9 vCPU-minutes."]}}